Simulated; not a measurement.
{"formula": "SrMg2Sb2", "space_group": "P-3m1", "property": "Seebeck coefficient against doping and temperature", "of": {"carriers": "holes"}, "method": {"name": "Boltzmann equation at a constant relaxation time, on HSE06's bands with spin–orbit coupling, as our own script fitted them to its levels and r²SCAN's", "program": "The DFT code and BoltzTraP2 26.3.1"}, "notes": ["BoltzTraP2 interpolated the bands from 467 k-points that symmetry leaves distinct, and misses further points near the edges by about 1 meV.", "Each mass is that of one parabolic band with as many holes and the same conductivity or Seebeck coefficient.", "The values without an axis are for grains of all orientations side by side.", "While one sign of carrier conducts, the coefficient depends on how the relaxation time changes with energy, and not on its length. The second set of values has scattering in proportion to the density of states, which in doped crystals missed measurements by more, nearly always falling short, and sometimes had the wrong sign.", "The highest power factor is sought among the dopings of 10¹⁷ to 10²¹ per cm³ that give the coefficient the carriers' own sign, and leave the Fermi level within 0.5 eV of the gap.", "Doping only moves the Fermi level in the static crystal's bands, which is crude at 10²¹ per cm³. Phonon drag and polarons are left out, and whether the crystal can be so doped or so heated isn't calculated.", "The remaining notes are on the crystal's structure and ground state.", "The gap in r²SCAN+rVV10 is typically 20 to 30% too narrow, by our tests.", "With spin–orbit coupling a gap in r²SCAN+rVV10 is usually too narrow, so it needn't be nearer the real one than the gap without."], "caution": "Some of these results are doubtful; see the notes after them.", "values": {"net_doping_per_cm3": [1e+18, 1e+19, 1e+20, 1e+21], "seebeck_coefficient_microvolt_per_K": {"300 K": [430, 236, 83, 23], "600 K": [522, 326, 149, 47], "900 K": [579, 384, 198, 71]}, "seebeck_coefficient_with_scattering_by_density_of_states_microvolt_per_K": {"300 K": [378, 189, 46, 3], "600 K": [465, 270, 97, 8], "900 K": [517, 321, 138, 16]}, "seebeck_coefficient_by_axis_microvolt_per_K": {"a": {"300 K": [430, 237, 83, 23], "600 K": [522, 326, 149, 47], "900 K": [578, 384, 198, 72]}, "c": {"300 K": [429, 236, 83, 24], "600 K": [523, 327, 151, 46], "900 K": [582, 386, 200, 67]}}, "conductivity_over_relaxation_time_1e18_per_ohm_m_s": {"300 K": [0.071, 0.7, 6.3, 43], "600 K": [0.065, 0.64, 6.0, 43], "900 K": [0.059, 0.59, 5.6, 41]}, "conductivity_over_relaxation_time_by_axis_1e18_per_ohm_m_s": {"a": {"300 K": [0.069, 0.69, 6.2, 42], "600 K": [0.064, 0.63, 5.9, 41], "900 K": [0.058, 0.58, 5.5, 40]}, "c": {"300 K": [0.073, 0.72, 6.5, 47], "600 K": [0.067, 0.66, 6.2, 46], "900 K": [0.061, 0.61, 5.8, 43]}}, "undoped_seebeck_coefficient_microvolt_per_K": {"600 K": -208, "900 K": -188}, "undoped_seebeck_coefficient_with_scattering_by_density_of_states_microvolt_per_K": {"600 K": 272, "900 K": 141}, "undoped_seebeck_coefficient_by_axis_microvolt_per_K": {"a": {"600 K": -410, "900 K": -333}, "c": {"600 K": 641, "900 K": 426}}, "undoped_conductivity_over_relaxation_time_1e18_per_ohm_m_s": {"600 K": 3.8e-05, "900 K": 0.0042}, "undoped_conductivity_over_relaxation_time_by_axis_1e18_per_ohm_m_s": {"a": {"600 K": 4.6e-05, "900 K": 0.0051}, "c": {"600 K": 2.2e-05, "900 K": 0.0024}}, "undoped_carriers_of_each_sign_per_cm3": {"600 K": 250000000000000.0, "900 K": 3e+16}, "fermi_level_below_the_valence_band_top_eV": {"300 K": [-0.06, 0.0, 0.12, 0.45], "600 K": [-0.19, -0.06, 0.09, 0.44], "900 K": [-0.33, -0.15, 0.06, 0.42]}, "conductivity_mass_in_electron_masses": {"300 K": [0.4, 0.4, 0.45, 0.65], "600 K": [0.44, 0.44, 0.47, 0.66], "900 K": [0.48, 0.48, 0.51, 0.68]}, "seebeck_mass_in_electron_masses": {"300 K": [0.61, 0.61, 0.63, 0.78], "600 K": [0.63, 0.63, 0.65, 0.79], "900 K": [0.66, 0.66, 0.68, 0.81]}, "highest_power_factor_over_relaxation_time_1e10_W_per_m_K2_s": {"300 K": 4.8, "600 K": 13, "900 K": 24}, "doping_at_that_power_factor_per_cm3": {"300 K": 4e+19, "600 K": 1e+20, "900 K": 3e+20}, "seebeck_coefficient_at_that_power_factor_microvolt_per_K": {"300 K": 139, "600 K": 130, "900 K": 134}, "gap_of_these_bands_eV": 1.27}, "structure": {"cell": {"a": 4.708, "c": 7.821}, "sites": [["Sr", "1a", 0, 0, 0], ["Mg", "2d", "1/3", "2/3", 0.3723], ["Sb", "2d", "1/3", "2/3", 0.7429]], "relaxed_in": "r²SCAN+rVV10", "starting_structure": "a measured one from the Crystallography Open Database"}, "ground_state": {"method": "r²SCAN+rVV10", "program": "dft", "energy_above_hull_meV_per_atom": 0, "magnetic_order": "none"}, "notes_on_the_results": {"notes": ["The bands are r²SCAN's, corrected by a fit to HSE06's own levels at 42 k-points. Near the edges the fit misses a point that is left out of it by about 2 meV, on average.", "The bands have a gap of 1.27 eV, against a gap of 1.14 eV in r²SCAN with spin–orbit coupling.", "Within 0.3 eV of their top, the valence bands have maxima at Γ (one valley, shared by 2 bands).", "The undoped values hang on the gap, and the coefficient above all on the assumption that electrons and holes have the same relaxation time. At 600 and 900 K the two sets disagree even in its sign, so the bands alone don't settle it. At 600 and 900 K they hold only for a perfect crystal, since a real one's defects can outnumber so few carriers. At 600 K the coefficient can be tens of μV/K off, since the sums count no state over 18 kT from the Fermi level. At 300 K the gap is too wide for the sums to give them."], "on_the_method": {"known_error": "In our only tests with gaps over 1 eV in r²SCAN, on three oxides and TiCoSb, whose gaps reach 2.2 eV, it fell short of all 14 measured coefficients, typically by a third."}}, "run_times": {"this_property": ["r²SCAN single point, 2 runs (5 atoms): 5 s (75 k-points) and 7 s (288 k-points) on 4 vCPUs (AMD EPYC).", "r²SCAN single point with band energies, 2 runs (5 atoms, 75 k-points): 6 s (bands at 22 k-points) and 9 s (bands at 68 k-points) on 4 vCPUs (AMD EPYC).", "r²SCAN+SOC single point with band energies, 4 runs (5 atoms, 75 k-points): from 10 s (bands at 12 k-points) to 17 s (bands at 38 k-points) on 4 vCPUs (AMD EPYC), summing to 48 s.", "r²SCAN+SOC single point with band energies, 3 runs (5 atoms, 75 k-points): from 10 s (bands at 113 k-points) to 16 s (bands at 212 k-points) on 16 vCPUs (AMD EPYC), summing to 39 s.", "Gaussian-process model of a hybrid's correction to the bands, 3 runs: 1 s each on 4 vCPUs (Intel Xeon), summing to 3 s.", "HSE06+SOC single point with band energies, 2 runs (5 atoms, 75 k-points, light settings): 60 s (bands at 12 k-points) and 74 s (bands at 18 k-points) on 16 vCPUs (AMD EPYC).", "BoltzTraP2, band interpolation and Boltzmann transport (5 atoms, 6 bands, 467 irreducible k-points): 20 s on 4 vCPUs (Intel Xeon).", "BoltzTraP2, band interpolation and search for valleys (5 atoms, 6 bands, 467 irreducible k-points): 20 s on 4 vCPUs (Intel Xeon).", "Together these used 54 vCPU-minutes."]}}